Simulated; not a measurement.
{"series": "CHCHCHCHCH* → CHCHCHCCH* + H*, on the clean faces of conductors", "what_changes": "the face", "about": "These values are gathered from the members' own records, and the series may have further members that aren't given here. A pair of members is compared in the methods that have both. The methods disagree on it if two put it in opposite orders, each by more than any stated margin, and it's otherwise too close to tell if one is within that margin. Signs are counted likewise. A percentage is null where the mean size is within the margin. Agreement between methods doesn't show that they're right.", "quantities": [{"quantity": "the reaction's energy, in eV", "methods_and_checks": ["Plane-wave PAW DFT. rev-vdW-DF2 made the structures and vibrations, from starts that learned potentials proposed, and r²SCAN+rVV10, optB88-vdW and RPBE are single points on those structures. optB88-vdW is close kin to rev-vdW-DF2, so their agreement shows little, and RPBE has no dispersion, so it binds large fragments too weakly. A star marks what is adsorbed. Each fragment is alone in its cell on a clean face, where a film that grows is crowded and rough. Energies are electronic, with no zero-point energy unless they say so. Against 9 binding energies of H, O and small molecules on Ru, Rh and Ir, derived from measurements, the mean absolute error was 0.33 eV (29% of the mean size) in rev-vdW-DF2, 0.49 (43%) in r²SCAN+rVV10, 0.33 (29%) in optB88-vdW and 0.29 (25%) in RPBE. In rev-vdW-DF2, all of them were too strong. RPBE's error is mostly that of NH₃ and two alkanes, which it binds too weakly or not at all. In rev-vdW-DF2, 7 differences between them of over 0.2 eV (0.61 on average) were 25% off, and 100% had the right sign. So rev-vdW-DF2 missed our pass mark (0.2 eV and 25%, with differences under 50% off and 85% right in sign). Trends between faces are barely tested. No measured case had a halogen, a precursor or a large ligand, or was on Mo or a compound."], "members": [{"member": "CoSi(100)", "rev-vdW-DF2": 0.5, "r²SCAN+rVV10": 0.44, "optB88-vdW": 0.64, "RPBE": 0.82}, {"member": "Cu(111)", "rev-vdW-DF2": 0.44, "r²SCAN+rVV10": 0.43, "optB88-vdW": 0.45, "RPBE": 0.33}, {"member": "NbSi₂(10-12)", "rev-vdW-DF2": -0.44, "r²SCAN+rVV10": -0.47, "optB88-vdW": -0.5, "RPBE": -0.39}, {"member": "NiSi(010)", "note": "CHCHCHCHCH* moves an atom of the slab by 1.09 Å, so it doesn't simply lie on the face as that was cut.", "rev-vdW-DF2": 0.11, "r²SCAN+rVV10": -0.08, "optB88-vdW": 0.11, "RPBE": 0.02}, {"member": "TaSi₂(10-12)", "rev-vdW-DF2": -0.04, "r²SCAN+rVV10": -0.12, "optB88-vdW": -0.1, "RPBE": -0.15}, {"member": "hexagonal MoSi₂(10-11)", "rev-vdW-DF2": -0.25, "r²SCAN+rVV10": -0.3, "optB88-vdW": -0.1, "RPBE": 0.08}], "agreement": {"margin": 0.05, "all methods but RPBE": {"on_each_member's_sign": {"agree": 4, "disagree": 1, "too_close_to_tell": 1}, "on_each_pair's_order": {"agree": 12, "disagree": 0, "too_close_to_tell": 3}}, "all methods": {"on_each_member's_sign": {"agree": 3, "disagree": 2, "too_close_to_tell": 1}, "on_each_pair's_order": {"agree": 11, "disagree": 2, "too_close_to_tell": 2}}, "r²SCAN+rVV10 against rev-vdW-DF2": {"on_each_member's_sign": {"agree": 4, "disagree": 1, "too_close_to_tell": 1}, "on_each_pair's_order": {"agree": 13, "disagree": 0, "too_close_to_tell": 2}, "mean_difference": -0.07, "mean_absolute_difference_as_percent_of_the_mean_size": 23.6, "mean_absolute_difference_in_changes_between_members_as_percent_of_their_mean_size": 15.3}, "optB88-vdW against rev-vdW-DF2": {"on_each_member's_sign": {"agree": 5, "disagree": 0, "too_close_to_tell": 1}, "on_each_pair's_order": {"agree": 14, "disagree": 0, "too_close_to_tell": 1}, "mean_difference": 0.03, "mean_absolute_difference_as_percent_of_the_mean_size": 23.6, "mean_absolute_difference_in_changes_between_members_as_percent_of_their_mean_size": 24.0}, "RPBE against rev-vdW-DF2": {"on_each_member's_sign": {"agree": 3, "disagree": 1, "too_close_to_tell": 2}, "on_each_pair's_order": {"agree": 13, "disagree": 2}, "mean_difference": 0.065, "mean_absolute_difference_as_percent_of_the_mean_size": 56.7, "mean_absolute_difference_in_changes_between_members_as_percent_of_their_mean_size": 52.5}}}, {"quantity": "the barrier, as the rise from the reactants to the highest of them, the top and the products, in eV", "methods_and_checks": ["Plane-wave PAW DFT. rev-vdW-DF2 made the structures and vibrations, from starts that learned potentials proposed, and r²SCAN+rVV10, optB88-vdW and RPBE are single points on those structures. optB88-vdW is close kin to rev-vdW-DF2, so their agreement shows little, and RPBE has no dispersion, so it binds large fragments too weakly. A star marks what is adsorbed. Each fragment is alone in its cell on a clean face, where a film that grows is crowded and rough. Energies are electronic, with no zero-point energy unless they say so. Against 15 barriers of small molecules on Ru, Rh, Ir and NiAl, derived from measurements (three are those of functionals that match molecular beams, one of them RPBE), the mean absolute error was 0.41 eV (46% of the mean size) in rev-vdW-DF2, 0.50 (55%) in r²SCAN+rVV10, 0.35 (39%) in optB88-vdW and 0.16 (18%) in RPBE. On average rev-vdW-DF2 put the 7 from the gas 0.56 eV (77%) too low, the 5 splittings on the surface 0.29 eV (31%) too low and the 3 recombinations 0.28 eV (22%) too high. In rev-vdW-DF2, 29 differences between them of over 0.2 eV (0.87 on average) were 58% off, and 86% had the right sign. So rev-vdW-DF2 missed our pass mark (0.2 eV and 25%, with differences under 50% off and 85% right in sign). RPBE met it. Trends between faces are barely tested. No measured case had a halogen, a precursor or a large ligand, or was on Mo or a silicide."], "members": [{"member": "CoSi(100)", "rev-vdW-DF2": 0.84, "r²SCAN+rVV10": 0.89, "optB88-vdW": 0.91, "RPBE": 0.96}, {"member": "Cu(111)", "rev-vdW-DF2": 1.34, "r²SCAN+rVV10": 1.49, "optB88-vdW": 1.32, "RPBE": 1.18}, {"member": "NbSi₂(10-12)", "rev-vdW-DF2": 0.75, "r²SCAN+rVV10": 0.74, "optB88-vdW": 0.79, "RPBE": 0.76}, {"member": "NiSi(010)", "note": "CHCHCHCHCH* moves an atom of the slab by 1.09 Å, so it doesn't simply lie on the face as that was cut.", "rev-vdW-DF2": 1.22, "r²SCAN+rVV10": 1.26, "optB88-vdW": 1.28, "RPBE": 1.22}, {"member": "TaSi₂(10-12)", "note": "The top moves an atom of the slab by 1.0 Å, so it doesn't simply lie on the face as that was cut.", "rev-vdW-DF2": 0.81, "r²SCAN+rVV10": 0.83, "optB88-vdW": 0.8, "RPBE": 0.87}, {"member": "hexagonal MoSi₂(10-11)", "rev-vdW-DF2": 0.96, "r²SCAN+rVV10": 1.04, "optB88-vdW": 1.07, "RPBE": 1.04}], "agreement": {"margin": 0.05, "all methods but RPBE": {"on_each_member's_sign": {"agree": 6, "disagree": 0}, "on_each_pair's_order": {"agree": 12, "disagree": 0, "too_close_to_tell": 3}}, "all methods": {"on_each_member's_sign": {"agree": 6, "disagree": 0}, "on_each_pair's_order": {"agree": 12, "disagree": 0, "too_close_to_tell": 3}}, "r²SCAN+rVV10 against rev-vdW-DF2": {"on_each_member's_sign": {"agree": 6, "disagree": 0}, "on_each_pair's_order": {"agree": 14, "disagree": 0, "too_close_to_tell": 1}, "mean_difference": 0.055, "mean_absolute_difference_as_percent_of_the_mean_size": 5.9, "mean_absolute_difference_in_changes_between_members_as_percent_of_their_mean_size": 23.0}, "optB88-vdW against rev-vdW-DF2": {"on_each_member's_sign": {"agree": 6, "disagree": 0}, "on_each_pair's_order": {"agree": 12, "disagree": 0, "too_close_to_tell": 3}, "mean_difference": 0.0417, "mean_absolute_difference_as_percent_of_the_mean_size": 5.2, "mean_absolute_difference_in_changes_between_members_as_percent_of_their_mean_size": 21.2}, "RPBE against rev-vdW-DF2": {"on_each_member's_sign": {"agree": 6, "disagree": 0}, "on_each_pair's_order": {"agree": 13, "disagree": 0, "too_close_to_tell": 2}, "mean_difference": 0.0183, "mean_absolute_difference_as_percent_of_the_mean_size": 7.3, "mean_absolute_difference_in_changes_between_members_as_percent_of_their_mean_size": 39.3}}}]}